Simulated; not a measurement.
{"formula": "Mg3Ir2In3", "space_group": "P-62m", "property": "Mössbauer parameters", "of": {"nucleus": "193Ir"}, "method": {"name": "r²SCAN", "program": "dft", "known_error": "These runs use's own PAW data, which differ from the ground state's."}, "notes": ["Spin–orbit coupling is left out, which can move the gradients at and beside Ir and In. In our tests it moved some heavy elements' by next to nothing, and Bi's in Bi₂Se₃ by over half."], "structure": {"cell": {"a": 7.464, "c": 3.127}, "sites": [["Mg", "3f", 0.4078, 0, 0], ["Ir", "2d", "1/3", "2/3", 0.5], ["In", "3g", 0.7465, 0, 0.5]], "relaxed_in": "r²SCAN", "starting_structure": "a calculated one from the Alexandria database"}, "values": {"sites": {"Ir": {"isomer_shift_mm_per_s": -0.12, "quadrupole_splitting_mm_per_s": -0.62, "Vzz_1e21_V_per_m2": -4.04, "asymmetry": 0, "Vzz_axis": "along c"}}}, "ground_state": {"method": "r²SCAN", "program": "dft", "energy_above_hull_meV_per_atom": 84, "magnetic_order": "none"}, "notes_on_the_results": {"notes": ["The parameters are for atoms at rest. Velocities are for the γ ray of 73 keV. The splitting has the sign of eQVzz, for the ground level's tabulated quadrupole moment Q of +751 mb (Stone, IAEA, INDC(NDS)-0833, 2021).", "By Löwdin's projections in the DFT code, Ir's d orbitals hold 8.53 electrons, and dxy + dx²−y² − (dxz + dyz)/2 − dz² is +0.05, with z along the axis of Vzz. These counts move charge from anions to cations, so they compare only between sites with like neighbours, and to about 0.03 electron. A positive imbalance makes Vzz more positive, but uneven p orbitals, which aren't counted, often outweigh it.", "The isomer shift is against Ir metal, from the density at the nucleus by a straight line that is fitted to the measured shifts of 7 sites. So few sites make the known error itself unsure, and five of them are complex ions, which we calculated in salts of our own choice."]}, "run_times": {"this_property": ["r²SCAN single point with electric field gradients (8 atoms, 3,146 k-points): 2.0 min on 4 vCPUs (Intel Xeon).", "r²SCAN single point with electric field gradients on a coarser k-mesh as a check (8 atoms, 1,620 k-points): 57 s on 4 vCPUs (Intel Xeon).", "r²SCAN single point (8 atoms, 784 k-points): 44 s on 4 vCPUs (Intel Xeon).", "Together these used 15 vCPU-minutes."]}}